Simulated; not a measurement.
{"formula": "La2CoNi3As4", "space_group": "P-4m2", "property": "plasma frequency and Fermi velocity", "method": {"name": "r²SCAN", "program": "The DFT code and BoltzTraP2 26.3.1", "known_error": "In our tests on 28 metals, its plasma frequencies missed the measured ones by 13% in the median and were mostly too high, most of all in the magnets Fe and FeSn, at 1.7 and 2.6 times the measured."}, "notes": ["BoltzTraP2 interpolated the bands from 765 irreducible k-points. The sums over the Fermi surface are at 300 K, without spin–orbit coupling. The plasma frequency is Drude's, unscreened. All electrons are taken to have one mean free path λ, which isn't calculated. Correlations that make electrons heavier are left out.", "These are the figures of the magnetic order that is given, and can change much with that order.", "The remaining notes are on the crystal's structure and ground state.", "r²SCAN puts the magnetic metals Cr, Fe and Co too low in energy beside many of their compounds, so one that has been made can seem unstable, most of all where that element is among its competing phases.", "r²SCAN can give a metal moments that are too large, or that the real one lacks, and can choose the wrong order."], "caution": "The crystal's structure or ground state is in some doubt; see the notes after the results.", "values": {"plasma_frequency_eV": 3.23, "rms_fermi_velocity_1e5_m_per_s": 5.31, "resistivity_times_mean_free_path_1e-16_ohm_m2": 26.4, "lowest_plasma_frequency_eV": 2.47, "highest_plasma_frequency_eV": 3.56, "resistivity_times_mean_free_path_along_best_axis_1e-16_ohm_m2": 21.8, "resistivity_times_mean_free_path_along_worst_axis_1e-16_ohm_m2": 45.4, "spin_polarisation_of_current_percent": 30}, "structure": {"cell": {"a": 4.233, "c": 9.536}, "sites": [["La", "2g", 0, 0.5, 0.2481], ["Co", "1a", 0, 0, 0], ["Ni", "1b", 0.5, 0.5, 0], ["Ni", "2g", 0, 0.5, 0.6141], ["As", "1c", 0.5, 0.5, 0.5], ["As", "1d", 0, 0, 0.5], ["As", "2g", 0, 0.5, 0.8691]], "relaxed_in": "r²SCAN", "starting_structure": "a calculated one from the Alexandria database"}, "ground_state": {"method": "r²SCAN", "program": "dft", "energy_above_hull_meV_per_atom": 14, "magnetic_order": "ferromagnetic", "kind_of_order_is_decided_in_this_method": false}, "notes_on_the_results": {"notes": ["The plasma frequency is 3.56 eV in the ab plane and 2.47 along c, with a root mean square of 3.23.", "The resistivity times λ is 21.8 × 10⁻¹⁶ Ω m² in the ab plane and 45.4 along c, with a harmonic mean of 26.4.", "The mean plasma frequency is 2.60 eV for the majority spin and 1.92 eV for the minority spin, which add in squares. In these sums the two spins have 0.15 and 0.09 states per eV and atom, with root-mean-square velocities of 5.39 and 5.18 × 10⁵ m/s. With one relaxation time, the current's spin polarisation is 30%, in favour of the majority spin.", "The remaining notes are on the crystal's structure and ground state.", "The magnetic order is undecided, since the lowest states are too close to rank with confidence."]}, "run_times": {"this_property": ["r²SCAN single point with band energies, 8 runs (10 atoms, 576 k-points, spin-polarised): from 24 s (bands at 56 k-points) to 70 s (bands at 320 k-points) on 16 vCPUs (AMD EPYC), summing to 6.9 min.", "BoltzTraP2, band interpolation and Boltzmann transport, 4 runs (10 atoms, 12 bands): from 4 s (56 irreducible k-points) to 11 s (765 irreducible k-points) on 4 vCPUs (AMD EPYC), summing to 28 s.", "Together these used 1.9 vCPU-hours."]}}